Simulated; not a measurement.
{"formula": "U2Co2In", "space_group": "P4/mbm", "property": "phonon-limited electrical resistivity", "method": {"name": "An attempt at harmonic phonons and their coupling to the electrons by linear response in r²SCAN, without spin–orbit coupling", "program": "dft", "known_error": "In our tests, several metals that have been made had an imaginary phonon in PBEsol, and of the 48 that didn't, three had one in r²SCAN. None of those had U or a heavier element."}, "notes": ["The run wasn't on the structure given, but on the one to which it relaxes again in r²SCAN without moments.", "The remaining notes are on the crystal's structure and ground state.", "r²SCAN puts the magnetic metals Cr, Fe and Co too low in energy beside many of their compounds, so one that has been made can seem unstable, most of all where that element is among its competing phases.", "A partly filled 5f shell has several states in r²SCAN, and a calculation can end in one that is up to 0.1 eV per atom above the lowest, with another gap and another ranking of the magnetic orders. In our tests, r²SCAN's volumes for metals with moments on uranium ran from 4% too small to 7% too large.", "DFT can miss strong correlation in the 5f bands of uranium, so the real states at the Fermi level may be quite different.", "r²SCAN can give a metal moments that are too large, or that the real one lacks, and can choose the wrong order."], "caution": "The crystal's structure or ground state is in some doubt; see the notes after the results.", "structure": {"cell": {"a": 7.436, "c": 3.39}, "sites": [["U", "4g", 0.1625, 0.6625, 0], ["Co", "4h", 0.3615, 0.8615, 0.5], ["In", "2b", 0, 0, 0.5]], "relaxed_in": "r²SCAN", "starting_structure": "a calculated one from the Materials Project"}, "values": {"resistivity_300K_microohm_cm": null}, "ground_state": {"method": "r²SCAN", "program": "dft", "energy_above_hull_meV_per_atom": 97, "magnetic_order": "ferrimagnetic"}, "notes_on_the_results": {"notes": ["No value is given. The ground state has moments, which a run in PBEsol didn't keep, and this calculation is of the crystal without them. r²SCAN treats the f electrons of U as ordinary band electrons, which is wrong where they are nearly localised.", "In r²SCAN it has an imaginary harmonic phonon, of 6.3i meV at q = (0.5, 0.5, 0.5) in the reciprocal axes of the cell that is given. The crystal may distort, or be held by its atoms' own motion, or the functional may be wrong. Over the two modes of that frequency, Co has 99% of the atoms' mean square displacement. That displacement is 99% in the plane of a and b. Of the mean square motion between Co and its nearest neighbours (U, In and Co), 32% is along the bonds and the rest across them.", "The remaining notes are on the crystal's structure and ground state.", "The ground state's moments on uranium are the spins alone, without the orbital moments that spin–orbit coupling brings. The real moments on uranium, and their order, may be quite different, and in many such metals they vanish."]}, "run_times": {"this_property": ["r²SCAN single point, 2 runs (10 atoms): 10 s (63 k-points) and 16 s (500 k-points) on 4 vCPUs (Intel Xeon).", "r²SCAN relaxation (10 atoms, 192 k-points, 9 steps): 2.9 min on 4 vCPUs (Intel Xeon).", "r²SCAN DFPT electron–phonon coupling with its ground state, Boltzmann resistivity and Eliashberg equations, stopped early after an imaginary phonon (10 atoms, 216 k-points, 8-point q-mesh): 4.7 min on 60 vCPUs (Intel Xeon).", "Together these used 4.9 vCPU-hours."]}}